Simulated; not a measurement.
{"formula": "Cs2Cu(CO3)2", "space_group": "C2/m", "property": "magnetic ground state among collinear orders", "method": {"name": "r²SCAN", "program": "dft", "known_error": "On insulators without a U in our tests, it told rightly whether a magnet has a net moment or is an antiferromagnet in 124 of 135, missed measured ordered moments by 0.4 μB on average, and gave an order to 9 of 22 that really have none. Its competing phases and elements may have used any of our builds. Put on one zero, their energies agreed within 0.13 meV per atom in nine of ten, but about one magnetic run in fifty ended in another state."}, "notes": ["The moments are spins alone, and a site's is that within a sphere whose radius is about 0.4 of its atom's shortest bond.", "A label such as O2 counts that element's sites, in the structure's order."], "caution": "Some of these results are doubtful; see the notes after them.", "structure": {"cell": {"a": 12.631, "b": 4.926, "c": 6.978, "beta": 117.9}, "sites": [["Cs", "4i", 0.187, 0, 0.6874], ["Cu", "2a", 0, 0, 0], ["C", "4i", 0.4964, 0, 0.196], ["O", "4i", 0.3876, 0, 0.1471], ["O", "8j", 0.0575, 0.2751, 0.2258]], "relaxed_in": "r²SCAN", "starting_structure": "a calculated one from the Alexandria database"}, "values": {"magnetic_order": "antiferromagnetic", "kind_of_order_is_decided_in_this_method": true, "net_moment_μB_per_formula_unit": 0.0, "site_moments_μB": {"Cu": [0.61, -0.61], "O2": [0.04, -0.04]}, "list_of_orders": [{"order": "the ground state's order (spins opposed in all of the Cu–Cu pairs at 4.93 Å, half at 6.77 Å and all at 6.98 Å)", "energy_meV_per_magnetic_atom": -86}, {"order": "spins opposed in all of the Cu–Cu pairs at 4.93 Å, half at 6.77 Å and none at 6.98 Å", "energy_meV_per_magnetic_atom": -86}, {"order": "parallel spins", "energy_meV_per_magnetic_atom": 0}, {"order": "spins opposed in none of the Cu–Cu pairs at 4.93 Å, none at 6.77 Å and all at 6.98 Å", "energy_meV_per_magnetic_atom": 0.0}]}, "ground_state": {"method": "r²SCAN", "program": "dft", "energy_above_hull_meV_per_atom": 7}, "notes_on_the_results": {"notes": ["By their coarse meshes of k-points, the list's energies can be several meV off.", "The crystal lies 7 meV per atom above another structure of this formula, one built by analogy with a form of K₂CuC₂O₆, in space group Fdd2.", "Spins are opposed in all of the Cu–Cu pairs at 4.93 Å and in half at 6.78 Å. The spins form alternating (1 1 −1) layers, 4.0 Å apart.", "This is the lowest state found from seven collinear starts. The list's distances and energies, per Cu, are from rougher runs with fewer k-points, on the structure relaxed from parallel spins. With the two compared states relaxed and with the full k-points, this state lies 87 meV per Cu below parallel spins. The list leaves out further states, from 0.0 up.", "Without a U, the gap in r²SCAN of a compound with moments on an open d shell can be several times too narrow."]}}